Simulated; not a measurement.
{"formula": "Ba4Sb2O", "space_group": "I4mm", "property": "band gap under pressure", "method": {"name": "r²SCAN+rVV10, from cells of slightly less and more volume with the shape and atoms relaxed, at 0 K", "program": "dft", "known_error": "In our tests of r²SCAN on nine mostly stiff crystals without moments, the gap's dE/d ln V was on average 1.0 eV from the measured one and its dE/dP 7 meV per GPa, though a soft crystal's error per GPa can be many times that."}, "notes": ["The slopes leave out spin–orbit coupling, which can change them.", "The remaining notes are on the crystal's structure and ground state.", "Without spin–orbit coupling, a narrow gap in r²SCAN+rVV10 of a compound of Sb, Te, Hg or Tl can be too wide as well as too narrow.", "With spin–orbit coupling a gap in r²SCAN+rVV10 is usually too narrow, so it needn't be nearer the real one than the gap without."], "values": {"gap_slope_with_pressure_meV_per_GPa": -50.7, "gap_slope_with_log_volume_eV": 1.87, "least_direct_gap_slope_with_log_volume_eV": 1.87, "hydrostatic_bulk_modulus_GPa": 36.8}, "structure": {"cell": {"a": 5.221, "c": 18.496}, "sites": [["Ba", "2a", 0, 0, 0], ["Ba", "2a", 0, 0, 0.3454], ["Ba", "4b", 0, 0.5, 0.1652], ["Sb", "2a", 0, 0, 0.5298], ["Sb", "2a", 0, 0, 0.8033], ["O", "2a", 0, 0, 0.1463]], "relaxed_in": "r²SCAN+rVV10", "starting_structure": "a guess, made by putting other elements into another crystal's structure, and relaxing or resizing it with learned potentials"}, "ground_state": {"method": "r²SCAN+rVV10", "program": "dft", "energy_above_hull_meV_per_atom": 0, "band_gap_eV": 0.91, "band_gap_with_spin_orbit_eV": 0.73, "magnetic_order": "none"}, "notes_on_the_results": {"notes": ["With 2% less and more volume (steps of 0.02 in ln V), and the shape and atoms relaxed, the pressure changes by +0.77 and −0.70 GPa, which is a bulk modulus of 36.8 GPa. Each 1% of volume changes a by 0.29% and c by 0.42%.", "The r²SCAN+rVV10 gap changes by −39 meV when squeezed and by +35 meV when stretched, so dE/d ln V is 1.87 eV and dE/dP is −50.7 meV per GPa.", "The gap stays direct, so the least direct gap has nearly the same slope."]}, "run_times": {"this_property": ["r²SCAN+rVV10 relaxation in a fixed cell, 5 runs (7 atoms, 147 k-points): from 8 s (1 step) to 12 s (4 steps) on 16 vCPUs, summing to 52 s.", "r²SCAN+rVV10 single point with band energies, 3 runs (7 atoms): from 8 s (36 k-points, bands at 21 k-points) to 20 s (100 k-points, bands at 18 k-points) on 4 vCPUs (AMD EPYC), summing to 46 s.", "Together these used 17 vCPU-minutes."]}}